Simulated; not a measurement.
{"formula": "ZnGeAsP", "space_group": "Cc", "property": "point defect", "of": {"defect": "Zn vacancy"}, "method": {"name": "DD-RSH-CAM supercell at one k-point, with the atoms held where r²SCAN left them after a search in PBEsol, and corrected for its size", "program": "VASP 6.6.1, with our DFT code for the band gap and the permittivities, and pydefect 0.10.1 for the correction"}, "notes": ["Charges from +2 to −2 were calculated, in a supercell of 48 atoms whose images lie 10.3 Å apart. There, at one mean-value k-point, away from Γ, VASP relaxed 26 defect structures with PBEsol, and then, with r²SCAN, the best at each charge that the defect held. A relaxation stops, often at its first step in the second functional, once it is predicted to gain under 4 meV more in the first or 8 meV in the second, and that gain is counted. One that runs out of steps may have up to 50 meV left. The size correction (after Kumagai and Oba) uses a static permittivity of 13.3 to 13.7 by axis.", "VASP then ran DD-RSH-CAM on four of the defect's structures and on the perfect cell, with the atoms held. Those are the states that were stable in r²SCAN or might become so, and the hybrid hasn't tested any other charge. The valence-band top is the perfect cell's highest level, moved by r²SCAN's step from its k-point to the true top, and the gap of 1.7 eV is DD-RSH-CAM's by our DFT code. DD-RSH-CAM's share of exact exchange falls from 100% at short range to 8% at long range, which is the inverse of the crystal's electronic permittivity, and is half way between at 0.4 Å.", "The remaining notes are on the crystal's structure and ground state.", "The gap in r²SCAN is typically 20 to 30% too narrow, by our tests."], "caution": "Some of these results are doubtful; see the notes after them.", "values": {"host_band_gap_eV": 1.69, "stable_charges": [2, 0, -2], "transition_levels": [{"charges": "+2/0", "above_valence_band_eV": null, "below_conduction_band_eV": null}, {"charges": "0/-2", "above_valence_band_eV": 0.29, "below_conduction_band_eV": 1.39}]}, "structure": {"cell": {"a": 7.87, "b": 7.863, "c": 6.72, "beta": 125.5}, "sites": [["Zn", "4a", 0, 0.1345, 0], ["Ge", "4a", 0.0136, 0.3798, 0.5001], ["As", "4a", 0.1341, 0.1245, 0.7501], ["P", "4a", 0.1317, 0.3781, 0.2505]], "relaxed_in": "r²SCAN", "starting_structure": "a calculated one from the Open Quantum Materials Database"}, "ground_state": {"method": "r²SCAN", "program": "our DFT code", "energy_above_hull_meV_per_atom": 3, "magnetic_order": "none"}, "notes_on_the_results": {"notes": ["As the Fermi level rises through the gap, the defect's charge goes from +2 to 0, then −2. (0/−2) lies 0.29 eV above the valence-band top and 1.39 eV below the conduction-band bottom. It takes more than one electron at once (negative U), and there the charge −1 lies 0.19 eV higher by a hydrogen-like estimate.", "At a charge of −2, its 2 nearest P (at first 2.36 Å away) move about 0.2 Å inwards, and its 2 nearest As (at first 2.45 Å away) move about 0.25 Å inwards. At a charge of 0, one As atom nearby moves 2.2 Å, into the empty site, and then has 2 P at 2.41 to 2.50 Å and 1 As at 2.53 Å. At a charge of +2, one P atom nearby moves 2.4 Å, into the empty site, and then has 1 P at 2.27 Å and 2 As at 2.38 to 2.41 Å.", "At a charge of 0 or above, the vacancy's holes can bond the anions around it in many ways. So further starting structures brought those anions together, or moved one towards the empty site. The most promising new structures, if any, were also relaxed in r²SCAN, and count where it finds them clearly lower. A still lower one isn't ruled out. That near the valence-band top, and at so high a charge, (+2/0) may not lie in the gap at all, given the error of the correction for the cell's size.", "At a charge of 0 it has in effect become As on Zn's site beside a vacancy of As. At a charge of +2 it has in effect become P on Zn's site beside a vacancy of P. No barrier to that change was calculated, so a plain vacancy may persist, with other levels. Only the nearest neighbours are listed, so longer bonds may be left out.", "Separate calculations, on this crystal or similar ones, suggest that, at a charge of +2, the vacancy may have a lower structure than this search found. So the values that this is estimated to change most aren't given, and others may be off by some tenths of an eV. The other values and notes are for the structures that were found, which may persist behind a barrier that wasn't calculated."], "on_the_method": {"known_error": "This sort of defect wasn't checked systematically, but donors' levels deeper than 0.1 eV were 0.4 eV from measured ones on average, and anion vacancies' 0.2 eV."}}, "run_times": {"this_property": ["Our DFT code, r²SCAN DFPT permittivity and Born charges with their ground state (8 atoms, 128 k-points, 432-point k-mesh for the density and further k-points of its own for the field's response): 69 s on 16 vCPUs (AMD EPYC).", "Our DFT code, RPA@r²SCAN dielectric matrix at one q-point with its ground state (8 atoms, 4 k-points, 706 empty bands, 150 eV screening cutoff): 11 s on 16 vCPUs (AMD EPYC).", "Our DFT code, DD-RSH-CAM single point (8 atoms, 100 k-points): 56 s on 16 vCPUs (AMD EPYC).", "Our DFT code, DD-RSH-CAM's screened stand-in single point with band energies (8 atoms, 100 k-points, bands at 3 k-points): 81 s on 16 vCPUs (AMD EPYC).", "Our DFT code, r²SCAN single point (8 atoms, 60 k-points): 8 s on 4 vCPUs (AMD EPYC).", "Our DFT code, HSE06 single point with band energies (8 atoms, 100 k-points, bands at 3 k-points): 98 s on 16 vCPUs (AMD EPYC).", "Our DFT code, r²SCAN single point with band energies (8 atoms, 128 k-points, bands at 4 k-points): 13 s on 4 vCPUs (AMD EPYC).", "Our DFT code, r²SCAN DFPT Γ-point phonons, permittivity and Born charges with their ground state (8 atoms, 128 k-points, 432-point k-mesh for the density and further k-points of its own for the field's response): 1.7 min on 16 vCPUs (AMD EPYC).", "pydefect, finite-size charge corrections, 19 runs: 2 to 3 s each on 4 vCPUs (AMD EPYC), summing to 47 s.", "Its runs, timed or not, include those on the perfect crystal, and the semilocal search for the defect's structures."]}}